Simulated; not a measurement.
{"formula": "BaScGe", "space_group": "P4/nmm", "property": "orbital make-up of the electronic states", "method": {"name": "r²SCAN, with Löwdin's projections of the states", "program": "our DFT code", "known_error": "In our tests on 61 crystals, our DFT code and VASP agreed within 0.05 eV on a centre and 1 point on a share nine times in ten, but another choice of orbitals often changes a share by 10 to 60% of itself, and typically moves a centre by 0.1 eV, or by 0.3 for an early metal's d and 0.7 for a metal's p."}, "notes": ["Our DFT code projects the states on free atoms' orbitals, made orthogonal by Löwdin's method, and our own script averages over energy, so counts and shares are approximate.", "A shell's centre is the mean energy of the middle 80% of its filled states, over all its element's atoms, and its marks are the means around their 10% and 90% points. Its count includes its share of the bonds, so a formally empty shell has one too.", "Energies are from the Fermi level, and states are counted down to −17 eV. A shell may have gaps between its marks, so its centre is a mean and needn't be a level. Weight in a distant band can pull a mark far out, and the centre too.", "Densities of states are of both spins, and are converged to about 5%, except beside narrow peaks and in dips. Those at the Fermi level are averaged over about 0.1 eV, so beside a steep edge they take in its tail.", "The rest of the states lies in shells that aren't named, such as most elements' outer s, or in no orbital, as between the atoms. Most metals' empty p shells aren't projected on, so their neighbours' counts and shares take in part of that weight.", "The empty d shell of Ba is projected on for the shares, and not for the counts.", "The d shells of Ba and Sc are wide enough to take in part of the neighbours' states, so their weight in the filled states and at the Fermi level can be too high.", "These states are calculated without spin–orbit coupling, which would split Ba 5p.", "The remaining notes are on the crystal's structure and ground state.", "r²SCAN can give a metal moments that are too large, or that the real one lacks, and can choose the wrong order."], "structure": {"origin_choice": 2, "cell": {"a": 4.827, "c": 7.65}, "sites": [["Ba", "2c", 0.25, 0.25, 0.3575], ["Sc", "2a", 0.75, 0.25, 0], ["Ge", "2c", 0.25, 0.25, 0.8151]], "relaxed_in": "r²SCAN", "starting_structure": "a calculated one from the Alexandria database"}, "values": {"filled_shells": {"Ba 5p": {"electrons_per_atom": 6.0, "centre_eV": -14.47, "lower_mark_eV": -14.8, "upper_mark_eV": -14.2}, "Sc 3d": {"electrons_per_atom": 1.8, "centre_eV": -1.75, "lower_mark_eV": -5.4, "upper_mark_eV": -0.3}, "Ge 4s": {"electrons_per_atom": 1.5, "centre_eV": -8.41, "lower_mark_eV": -8.8, "upper_mark_eV": -7.7}, "Ge 4p": {"electrons_per_atom": 3.9, "centre_eV": -2.15, "lower_mark_eV": -3.3, "upper_mark_eV": -1.5}}, "states_at_the_fermi_level_per_eV_per_atom": 0.4, "mean_states_per_eV_per_atom_in_ranges_from_the_fermi_level": {"−1.5 to 0 eV": 0.28, "−0.3 to 0 eV": 0.43, "0 to 0.3 eV": 0.67, "0 to 1.5 eV": 1.24}, "shares_at_the_fermi_level_percent": {"Sc 3d": 43, "Ba 5d": 42, "Ge 4p": 5, "the rest": 10}, "states_at_the_fermi_level_per_eV_per_atom_of_its_element": {"Ba 5d": 0.51, "Sc 3d": 0.52, "Ge 4s": 0.005, "Ge 4p": 0.055}}, "ground_state": {"method": "r²SCAN", "program": "our DFT code", "energy_above_hull_meV_per_atom": 40, "magnetic_order": "ferromagnetic"}, "notes_on_the_results": {"notes": ["Within 1.5 eV of the Fermi level the density of states, per eV and atom and averaged over about 0.1 eV, is highest (1.70) at +0.85 eV. Within 1.5 eV of the Fermi level it is lowest (0.006) at −1.15 eV."]}, "run_times": {"this_property": ["Our DFT code, r²SCAN single point with density of states, 2 runs (6 atoms, 320 k-points, 1,764-point k-mesh for the density of states, spin-polarised): 27 to 33 s each on 16 vCPUs (AMD EPYC).", "Of these, the runs added for the analysis of the shells (methods run: r²SCAN) used 7.2 vCPU-minutes.", "Of these, the runs added for the analysis of the Fermi level (methods run: r²SCAN) used 8.8 vCPU-minutes.", "A calculation may also rest on runs that weren't added for it."]}}